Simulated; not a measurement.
{"formula": "C9H11Br2NO5", "space_group": "P-1", "property": "orbital make-up of the electronic states", "method": {"name": "r²SCAN+rVV10, with Löwdin's projections of the states", "program": "our DFT code", "known_error": "In our tests on 61 crystals, our DFT code and VASP agreed within 0.05 eV on a centre and 1 point on a share nine times in ten, but another choice of orbitals often changes a share by 10 to 60% of itself, and typically moves a centre by 0.1 eV, or by 0.3 for an early metal's d and 0.7 for a metal's p."}, "notes": ["Our DFT code projects the states on free atoms' orbitals, made orthogonal by Löwdin's method, and our own script averages over energy, so counts and shares are approximate.", "A shell's centre is the mean energy of the middle 80% of its filled states, over all its element's atoms, and its marks are the means around their 10% and 90% points. Its count includes its share of the bonds, so a formally empty shell has one too.", "What a shell has below the lowest energy that is counted, as in the 2s bands of N, O and F, is left out, so its count can be short.", "Energies are from the valence-band top, and states are counted down to −12 eV. A shell may have gaps between its marks, so its centre is a mean and needn't be a level. Weight in a distant band can pull a mark far out, and the centre too.", "The shares of the highest filled and the lowest empty state are means over any states that are degenerate with them. Those within 0.3 eV can differ, since a flatter band nearby can outweigh that state.", "The rest of the states lies in shells that aren't named, such as most elements' outer s, or in no orbital, as between the atoms.", "These states are calculated without spin–orbit coupling, which would split Br 4p.", "The remaining notes are on the crystal's structure and ground state.", "In a crystal of molecules, the gap in r²SCAN+rVV10 was typically 35 to 45% narrower than by G₀W₀ in our tests."], "values": {"filled_shells": {"C 2p": {"electrons_per_atom": 2.6, "centre_eV": -4.63, "lower_mark_eV": -8.5, "upper_mark_eV": -1.8}, "H 1s": {"electrons_per_atom": 0.7, "centre_eV": -4.98, "lower_mark_eV": -9.1, "upper_mark_eV": -1.9}, "O 2p": {"electrons_per_atom": 4.4, "centre_eV": -3.44, "lower_mark_eV": -7.9, "upper_mark_eV": -0.8}, "N 2p": {"electrons_per_atom": 1.9, "centre_eV": -7.55, "lower_mark_eV": -9.1, "upper_mark_eV": -5.6}, "Br 4p": {"electrons_per_atom": 5.0, "centre_eV": -1.39, "lower_mark_eV": -4.5, "upper_mark_eV": -0.4}}, "shares_within_0.3_eV_of_the_valence_band_top_percent": {"Br 4p": 42, "O 2p": 33, "C 2p": 20, "H 1s": 3, "the rest": 2}, "shares_within_0.3_eV_of_the_conduction_band_bottom_percent": {"O 2p": 49, "N 2p": 32, "Br 4p": 10, "C 2p": 4, "the rest": 4}, "shares_of_the_highest_filled_state_percent": {"O 2p": 39, "Br 4p": 33, "C 2p": 23, "H 1s": 3, "the rest": 2}, "shares_of_the_lowest_empty_state_percent": {"O 2p": 46, "N 2p": 31, "Br 4p": 12, "C 2p": 5, "the rest": 6}}, "structure": {"cell": {"a": 6.574, "b": 7.571, "c": 12.126, "alpha": 87.52, "beta": 81.21, "gamma": 69.87}, "sites": [["C", "2i", 0.0001, 0.2851, 0.1742], ["C", "2i", 0.1123, 0.4549, 0.682], ["C", "2i", 0.1503, 0.5164, 0.7957], ["C", "2i", 0.1973, 0.2412, 0.6825], ["C", "2i", 0.2011, 0.0747, 0.0292], ["C", "2i", 0.2907, 0.4956, 0.5981], ["C", "2i", 0.3974, 0.4903, 0.7744], ["C", "2i", 0.4483, 0.1905, 0.6729], ["C", "2i", 0.4788, 0.3865, 0.6626], ["H", "2i", 0.0564, 0.48, 0.3327], ["H", "2i", 0.1214, 0.426, 0.8646], ["H", "2i", 0.1306, 0.1782, 0.755], ["H", "2i", 0.1428, 0.962, 0.0622], ["H", "2i", 0.2225, 0.0759, 0.9386], ["H", "2i", 0.2673, 0.6448, 0.5891], ["H", "2i", 0.3075, 0.433, 0.5164], ["H", "2i", 0.3548, 0.0588, 0.0583], ["H", "2i", 0.3238, 0.9836, 0.2458], ["H", "2i", 0.3552, 0.6227, 0.3719], ["H", "2i", 0.4675, 0.8881, 0.4041], ["O", "2i", 0.0431, 0.2562, 0.065], ["O", "2i", 0.0748, 0.1688, 0.2431], ["O", "2i", 0.2746, 0.6629, 0.1556], ["O", "2i", 0.4253, 0.3654, 0.9561], ["O", "2i", 0.4815, 0.9142, 0.2329], ["N", "2i", 0.4738, 0.6131, 0.1329], ["Br", "2i", 0.1138, 0.1407, 0.5555], ["Br", "2i", 0.455, 0.7301, 0.7665]], "relaxed_in": "r²SCAN+rVV10", "starting_structure": "a measured one from the Crystallography Open Database"}, "ground_state": {"method": "r²SCAN+rVV10", "program": "our DFT code", "energy_above_hull_meV_per_atom": 372, "magnetic_order": "none"}, "run_times": {"this_property": ["Our DFT code, r²SCAN+rVV10 single point with density of states (56 atoms, 48 k-points, 360-point k-mesh for the density of states): 99 s on 16 vCPUs (AMD EPYC)."]}}